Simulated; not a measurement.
{"formula": "NaH3Se2O6", "space_group": "P2_1/c", "property": "large polarons", "method": {"name": "r²SCAN, by Fröhlich's model and Feynman's solution of it, from the band masses, the Born charges and the vibrations at Γ", "program": "dft", "known_error": "In our tests on six simple semiconductors and halides, the electrons' coupling lay within 20% of the value that follows from measurements in five (listed by Devreese, arXiv:cond-mat/0004497) and was half of it in CuCl (whose measured phonon we took from memory), and holes, edges of d or f bands and compounds of Pb, Bi or Po weren't tested."}, "notes": ["Spin–orbit coupling is left out. Where an edge is made of the levels of Se, other than s levels, it can change that carrier's mass severalfold, and the other values change with the mass.", "Masses are in electron masses, at the polar phonons' energy from each band edge, and α is the Fröhlich coupling. The model leaves out short-range forces, which can trap a carrier whatever its α.", "Here k is in the reciprocal vectors of the cell that is given.", "The remaining notes are on the crystal's structure and ground state.", "The gap in r²SCAN is typically 20 to 30% too narrow, by our tests."], "caution": "Some of these results are doubtful; see the notes after them.", "values": {"electron_frohlich_coupling": null, "electron_polaron_binding_meV": null, "electron_polaron_mass_m_e": null, "hole_frohlich_coupling": null, "hole_polaron_binding_meV": null, "hole_polaron_mass_m_e": null, "mean_longitudinal_polar_phonon_meV": null}, "structure": {"cell": {"a": 4.338, "b": 6.266, "c": 11.144, "beta": 109.01}, "sites": [["Na", "2a", 0, 0, 0], ["H", "2c", 0, 0, 0.5], ["H", "4e", 0.1904, 0.0628, 0.8099], ["Se", "4e", 0.3067, 0.6378, 0.8476], ["O", "4e", 0.0264, 0.1835, 0.7946], ["O", "4e", 0.1108, 0.6485, 0.9588], ["O", "4e", 0.4555, 0.6161, 0.361]], "relaxed_in": "r²SCAN", "starting_structure": "a calculated one from the Materials Project"}, "ground_state": {"method": "r²SCAN", "program": "dft", "energy_above_hull_meV_per_atom": 28, "magnetic_order": "none"}, "notes_on_the_results": {"notes": ["A vibration at Γ is imaginary, at 760i cm⁻¹, so the crystal would distort. That vibration's kinetic energy is 72% H and 21% O.", "ε∞ is 2.80. What follows is for the undistorted crystal, and leaves out any vibration that stays imaginary with the long wave's own field. By the others, 1/ε∞ − 1/ε₀, as a mean over directions, is 0.542, which is over 1/ε∞, as it can be only in an unstable crystal. The longitudinal polar modes that screen most lie between 11 and 112 meV. One mean stands for them only roughly. Of all this, only ε∞ counts as a value.", "Electrons, at a point near k = (0, 0.36, 0): the conductivity mass is 2.2, and α uses ⟨√m⟩² = 2.9. Summed over the polar modes, α is 17.31, and with a mean phonon of 47 meV the length √(ħ/2mω) is 5.3 Å. The polaron is bound by 1610 meV, and its mass is 4800. By direction and band, the masses run from about 1.5 to 14 or more, so one mass stands for them only roughly. The polaron's binding and mass are unsure, since so strongly coupled a carrier may well trap itself and hop, which a large polaron's model doesn't describe. None of these numbers for the electrons counts as a value, since the crystal would distort.", "Holes, at Γ: the conductivity mass is 4.9, and α uses ⟨√m⟩² = 5.5. Summed over the polar modes, α is 25.52, and with a mean phonon of 46 meV the length √(ħ/2mω) is 3.9 Å. The polaron is bound by 3330 meV, and its mass is 42000. By direction and band, the masses run from about 2.5 to 8.9 or more, so one mass stands for them only roughly. The polaron's binding and mass are unsure, since so strongly coupled a carrier may well trap itself and hop, which a large polaron's model doesn't describe. None of these numbers for the holes counts as a value, since the crystal would distort.", "The remaining notes are on the crystal's structure and ground state.", "The crystal lies 28 meV per atom above another structure of this formula, one from the Materials Project in space group Pc."]}, "run_times": {"this_property": ["r²SCAN DFPT Γ-point phonons, permittivity and Born charges with their ground state (24 atoms, 36 k-points, further k-points of its own for the field's response): 47 s on 16 vCPUs (Intel Xeon).", "r²SCAN single point with band energies, 2 runs (24 atoms, 36 k-points): 10 s (bands at 196 k-points) and 14 s (bands at 105 k-points) on 16 vCPUs (AMD EPYC).", "Together these used 19 vCPU-minutes."]}}